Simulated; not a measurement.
{"formula": "Hf3FeCo8", "space_group": "R3m", "property": "relaxed structure and formation energy", "method": {"name": "r²SCAN", "program": "dft", "known_error": "On magnetic metals in our tests, it missed measured formation enthalpies by 0.08 eV per atom and volumes by 2% on average. Its competing phases and elements may have used any of our builds. Put on one zero, their energies agreed within 0.13 meV per atom in nine of ten, but about one magnetic run in fifty ended in another state."}, "notes": ["A learned potential took the relaxation's first steps, and DFT finished it. No distortion of lower symmetry was looked for, except any that an order of spins or orbitals brings, so the crystal may be unstable against one.", "The values with spin–orbit coupling rest on a further run, with no atom moved and the spins started along c. All the others leave it out.", "The hull is built from a list of measured and predicted phases of these elements, in the same method. Most of those were relaxed by a learned potential and then loosely by DFT, which in a few left the potential's cell as it was.", "In our tests the cohesive energies of 22 transition metals missed by 0.4 eV per atom on average, and a compound carries its elements' errors in proportion.", "The states at the Fermi level are averaged over about 0.1 eV.", "A label such as Hf1 counts that element's sites, in the structure's order.", "The formation energy is relative to hcp Hf, ferromagnetic bcc Fe and ferromagnetic fcc Co (lower in r²SCAN than its usual form).", "Our list of phases has no other structure of this formula, so none was compared.", "r²SCAN puts the magnetic metals Cr, Fe and Co too low in energy beside many of their compounds, so one that has been made can seem unstable, most of all where that element is among its competing phases. In our tests, the formation energies of CoSb, Co₂P, Zr₂Co, HfCo₂, FeGe, FeSi and Cr₃Si lay about 0.1 to 0.2 eV per atom above measured ones, but those of Pt's alloys with Cr or Fe (CrPt₃, FePt, FePt₃ and Fe₃Pt) lay about as far below.", "r²SCAN can give a metal moments that are too large, or that the real one lacks, and can choose the wrong order."], "values": {"formation_energy_eV_per_atom": -0.219, "energy_above_hull_meV_per_atom": 47, "cohesive_energy_eV_per_atom": 5.35, "band_gap_eV": 0.0, "states_at_fermi_level_per_eV_per_atom": 0.65, "unenhanced_sommerfeld_coefficient_mJ_per_K2_per_mol_of_atoms": 1.53, "density_g_per_cm3": 11.19, "volume_Å3_per_atom": 13.14, "magnetic_order": "ferromagnetic", "kind_of_order_is_decided_in_this_method": true, "net_moment_μB_per_formula_unit": 12.88, "formation_energy_with_spin_orbit_eV_per_atom": -0.223, "band_gap_with_spin_orbit_eV": 0.0, "states_at_fermi_level_with_spin_orbit_per_eV_per_atom": 0.67, "dimensions_of_bonding": 3, "is_polar": true, "nearest_neighbours_Å": {"Co–Co": 2.39, "Hf–Co": 2.72, "Fe–Co": 2.76}, "neighbours": {"Hf1": "12 Co (3 at 2.72, 3 at 2.81 and 6 at 2.86 Å), 3 Fe at 2.90 Å and 1 Hf at 3.01 Å", "Hf2": "12 Co (6 at 2.81, 3 at 2.82 and 3 at 2.87 Å) and 4 Hf at 3.01 Å", "Hf3": "12 Co (6 at 2.76, 3 at 2.85 and 3 at 2.97 Å), 1 Fe at 2.85 Å and 3 Hf at 3.01 Å", "Fe": "12 Co (3 at 2.76, 3 at 2.81 and 6 at 2.84 Å) and 4 Hf (1 at 2.85 and 3 at 2.90 Å)", "Co1": "6 Co (3 at 2.39 and 3 at 2.40 Å), 3 Hf at 2.81 Å and 3 Fe at 2.81 Å [icosahedron]", "Co2": "6 Co (3 at 2.42 and 3 at 2.43 Å) and 6 Hf (3 at 2.82 and 3 at 2.85 Å) [icosahedron]", "Co3": "6 Co (3 at 2.40, 2 at 2.41 and 1 at 2.42 Å), 1 Fe at 2.76 Å and 5 Hf (2 at 2.81, 2 at 2.86 and 1 at 2.97 Å) [icosahedron]", "Co4": "6 Co at 2.39 to 2.43 Å, 4 Hf (1 at 2.72, 2 at 2.76 and 1 at 2.87 Å) and 2 Fe at 2.84 Å [icosahedron]"}, "lowest_mixture_of_other_formulas": [{"formula": "Hf6Co23", "space_group": "Fm-3m", "share_of_atoms": 0.569, "formation_energy_eV_per_atom": -0.211, "structure_is_from": "the Materials Project"}, {"formula": "HfCo", "space_group": "Pm-3m", "share_of_atoms": 0.265, "formation_energy_eV_per_atom": -0.412, "structure_is_from": "the Materials Project"}, {"formula": "FeCo", "space_group": "Pm-3m", "share_of_atoms": 0.167, "formation_energy_eV_per_atom": -0.219, "structure_is_from": "the Materials Project"}], "energy_above_that_mixture_meV_per_atom": 47}, "structure": {"cell": {"a": 4.809, "c": 23.612}, "sites": [["Hf", "3a", 0, 0, 0], ["Hf", "3a", 0, 0, 0.1276], ["Hf", "3a", 0, 0, 0.5104], ["Fe", "3a", 0, 0, 0.6312], ["Co", "3a", 0, 0, 0.3164], ["Co", "3a", 0, 0, 0.8163], ["Co", "9b", 0.1672, 0.8328, 0.3991], ["Co", "9b", 0.1662, 0.8338, 0.9007]], "relaxed_in": "r²SCAN", "before_relaxation": {"source": "a calculated one from the Alexandria database", "space_group": "R3m", "cell": {"a": 4.811, "c": 23.577}, "sites": [["Hf", "3a", 0, 0, 0], ["Hf", "3a", 0, 0, 0.1288], ["Hf", "3a", 0, 0, 0.5132], ["Fe", "3a", 0, 0, 0.634], ["Co", "3a", 0, 0, 0.3173], ["Co", "3a", 0, 0, 0.8173], ["Co", "9b", 0.167, 0.833, 0.4], ["Co", "9b", 0.1671, 0.8329, 0.9017]]}}, "notes_on_the_results": {"notes": ["The relaxed crystal is itself among the listed phases, one from Alexandria."]}, "run_times": {"relaxation_and_ground_state": ["The learned potential PET-OMat, first guess at the structure, which DFT may not use (12 atoms): 8 s on 4 vCPUs (AMD EPYC).", "r²SCAN single point, 13 runs: from 13 s (12 atoms, 256 k-points, light settings) to 2.2 min (24 atoms, 128 k-points, spin-polarised, light settings) on 4 vCPUs, summing to 13 min.", "r²SCAN single point, 5 runs (spin-polarised): from 15 s to 82 s (both of those: 24 atoms, 128 k-points, light settings) on 16 vCPUs, summing to 3.3 min.", "r²SCAN relaxation (12 atoms, 256 k-points, spin-polarised, 5 steps): 43 s on 16 vCPUs (Intel Xeon Platinum 8488C).", "r²SCAN relaxation (24 atoms, 128 k-points, spin-polarised, 6 steps): 7 s on one H100 GPU.", "r²SCAN single point, 2 runs (spin-polarised, light settings): 63 s (12 atoms, 256 k-points) and 2.2 min (24 atoms, 128 k-points) on 4 vCPUs (AMD EPYC 9R45).", "r²SCAN single point, 13 runs (spin-polarised, light settings): from 60 s (12 atoms, 256 k-points) to 8.8 min (24 atoms, 128 k-points) on 16 vCPUs, summing to 51 min.", "r²SCAN single point, 5 runs (spin-polarised, light settings): from 29 s (12 atoms, 256 k-points) to 72 s (24 atoms, 128 k-points) on one H100 GPU, summing to 4.2 min.", "r²SCAN single point, with its SCF unconverged, 14 runs (spin-polarised, light settings): from 3.9 min (12 atoms, 256 k-points) to 30 min (24 atoms, 128 k-points) on 4 vCPUs, summing to 2.4 h.", "r²SCAN relaxation, with its SCF unconverged (24 atoms, 120 k-points, spin-polarised, 2 steps): 2.5 min on one H100 GPU.", "r²SCAN relaxation (24 atoms, 120 k-points, spin-polarised, 12 steps): 79 min on 32 vCPUs (AMD EPYC).", "r²SCAN single point with band energies (12 atoms, 500 k-points, bands at 154 k-points, spin-polarised): 66 s on 16 vCPUs (AMD EPYC).", "r²SCAN single point with density of states (12 atoms, 108 k-points, 864-point k-mesh for the density of states, spin-polarised): 84 s on 4 vCPUs (Intel Xeon 6975P-C).", "r²SCAN+SOC single point with density of states (12 atoms, 108 k-points, 864-point k-mesh for the density of states): 15 min on 4 vCPUs (Intel Xeon 6975P-C).", "Together these used 69 vCPU-hours and 6.8 min of an H100."]}}